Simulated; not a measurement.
{"formula": "Cs2Na2CeS4", "space_group": "C2/m", "property": "orbital make-up of the electronic states", "method": {"name": "r²SCAN+rVV10, with Löwdin's projections of the states", "program": "our DFT code", "known_error": "In our tests on 61 crystals, our DFT code and VASP agreed within 0.05 eV on a centre and 1 point on a share nine times in ten, but another choice of orbitals often changes a share by 10 to 60% of itself, and typically moves a centre by 0.1 eV, or by 0.3 for an early metal's d and 0.7 for a metal's p."}, "notes": ["Our DFT code projects the states on free atoms' orbitals, made orthogonal by Löwdin's method, and our own script averages over energy, so counts and shares are approximate.", "A shell's centre is the mean energy of the middle 80% of its filled states, over all its element's atoms, and its marks are the means around their 10% and 90% points. Its count includes its share of the bonds, so a formally empty shell has one too.", "Energies are from the valence-band top, and states are counted down to −12 eV, or −17 for Cs 5p, Ce 5d and S 3p. A shell may have gaps between its marks, so its centre is a mean and needn't be a level. Weight in a distant band can pull a mark far out, and the centre too.", "The shares of the highest filled and the lowest empty state are means over any states that are degenerate with them. Those within 0.3 eV can differ, since a flatter band nearby can outweigh that state.", "The rest of the states lies in shells that aren't named, such as most elements' outer s, or in no orbital, as between the atoms. Most metals' empty p shells aren't projected on, so their neighbours' counts and shares take in part of that weight.", "The empty d shell of Cs isn't projected on, so the other atoms' shares take in part of that weight.", "The d shell of Ce is wide enough to take in part of the neighbours' states, so its weight in the filled states can be too high.", "These states are calculated without spin–orbit coupling, which would split Ce 4f and Cs 5p.", "The remaining notes are on the crystal's structure and ground state.", "r²SCAN leaves the 4f electron of trivalent Ce at the Fermi level, which can make an insulator a metal. A partly filled 4f shell has several states in r²SCAN, and a calculation can end in one that is up to 0.1 eV per atom above the lowest.", "The gap in r²SCAN+rVV10 is typically 20 to 30% too narrow, by our tests."], "caution": "The crystal's structure or ground state is in some doubt; see the notes after the results.", "structure": {"cell": {"a": 15.926, "b": 4.331, "c": 7.988, "beta": 109.97}, "sites": [["Cs", "4i", 0.1368, 0, 0.5588], ["Na", "4i", 0.3207, 0, 0.0261], ["Ce", "2a", 0, 0, 0], ["S", "4i", 0.1823, 0, 0.1637], ["S", "4i", 0.4929, 0, 0.2205]], "relaxed_in": "r²SCAN+rVV10", "starting_structure": "a calculated one from the Alexandria database"}, "values": {"filled_shells": {"Cs 5p": {"electrons_per_atom": 6.0, "centre_eV": -7.81, "lower_mark_eV": -8.1, "upper_mark_eV": -7.6}, "Ce 5d": {"electrons_per_atom": 2.1, "centre_eV": null, "lower_mark_eV": null, "upper_mark_eV": -1.0}, "Ce 4f": {"electrons_per_atom": 1.0, "centre_eV": -0.55, "lower_mark_eV": -1.2, "upper_mark_eV": -0.2}, "S 3p": {"electrons_per_atom": 5.0, "centre_eV": -0.98, "lower_mark_eV": -1.9, "upper_mark_eV": -0.3}}, "shares_within_0.3_eV_of_the_valence_band_top_percent": {"S 3p": 91, "Ce 4f": 5, "Ce 5d": 1, "the rest": 3}, "shares_within_0.3_eV_of_the_conduction_band_bottom_percent": {"Ce 4f": 97, "S 3p": 2, "the rest": 1}, "shares_of_the_highest_filled_state_percent": {"S 3p": 97, "the rest": 3}, "shares_of_the_lowest_empty_state_percent": {"Ce 4f": 99}}, "ground_state": {"method": "r²SCAN+rVV10", "program": "our DFT code", "energy_above_hull_meV_per_atom": 35, "magnetic_order": "none"}, "notes_on_the_results": {"notes": ["Part of Ce 5d lies far down, among the s bands, which pull its lower mark down to −10.9 eV, and can pull its centre too, which comes out at −2.73 eV, so neither is given as a value.", "The highest energy at which Cs 5p holds most of the states is −7.52 eV, and the next band begins 5.25 eV above that.", "The remaining notes are on the crystal's structure and ground state.", "Its Ce comes out tetravalent, with no moment, which is doubtful in a compound without N, O, F or Cl: in our tests Ce was trivalent in all 30 such compounds that had a gap and a measured structure, though most of their formulas ask for that. So the real crystal, if it exists, may have moments on Ce, and then a narrower gap or none, whatever the method's usual error."]}, "run_times": {"this_property": ["Our DFT code, r²SCAN+rVV10 single point with density of states (9 atoms, 144 k-points, 1,352-point k-mesh for the density of states): 50 s on 16 vCPUs (Intel Xeon)."]}}